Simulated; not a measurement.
{"formula": "W3Rh2Ir3", "space_group": "Immm", "property": "orbital make-up of the electronic states", "method": {"name": "r²SCAN, with Löwdin's projections of the states", "program": "our DFT code", "known_error": "In our tests on 61 crystals, our DFT code and VASP agreed within 0.05 eV on a centre and 1 point on a share nine times in ten, but another choice of orbitals often changes a share by 10 to 60% of itself, and typically moves a centre by 0.1 eV, or by 0.3 for an early metal's d and 0.7 for a metal's p."}, "notes": ["Our DFT code projects the states on free atoms' orbitals, made orthogonal by Löwdin's method, and our own script averages over energy, so counts and shares are approximate.", "A shell's centre is the mean energy of the middle 80% of its filled states, over all its element's atoms, and its marks are the means around their 10% and 90% points. Its count includes its share of the bonds, so a formally empty shell has one too.", "Energies are from the Fermi level, and states are counted down to −12 eV, or −17 for W 5d. A shell may have gaps between its marks, so its centre is a mean and needn't be a level. Weight in a distant band can pull a mark far out, and the centre too.", "Densities of states are of both spins, and are converged to about 5%, except beside narrow peaks and in dips. Those at the Fermi level are averaged over about 0.1 eV, so beside a steep edge they take in its tail.", "The rest of the states lies in shells that aren't named, such as most elements' outer s, or in no orbital, as between the atoms. Most metals' empty p shells aren't projected on, so their neighbours' counts and shares take in part of that weight.", "These states are calculated without spin–orbit coupling, which would split Ir 5d and W 5d."], "structure": {"cell": {"a": 3.871, "b": 3.891, "c": 15.498}, "sites": [["W", "2a", 0, 0, 0], ["W", "4j", 0.5, 0, 0.3719], ["Rh", "4i", 0, 0, 0.2519], ["Ir", "2c", 0.5, 0.5, 0], ["Ir", "4j", 0.5, 0, 0.1235]], "relaxed_in": "r²SCAN", "starting_structure": "a calculated one from the Alexandria database"}, "values": {"filled_shells": {"W 5d": {"electrons_per_atom": 4.8, "centre_eV": -3.4, "lower_mark_eV": -6.3, "upper_mark_eV": -0.8}, "Rh 4d": {"electrons_per_atom": 8.2, "centre_eV": -3.3, "lower_mark_eV": -5.8, "upper_mark_eV": -1.0}, "Ir 5d": {"electrons_per_atom": 7.8, "centre_eV": -3.75, "lower_mark_eV": -6.2, "upper_mark_eV": -1.1}}, "states_at_the_fermi_level_per_eV_per_atom": 0.55, "mean_states_per_eV_per_atom_in_ranges_from_the_fermi_level": {"−1.5 to 0 eV": 0.84, "−0.3 to 0 eV": 0.54, "0 to 0.3 eV": 0.57, "0 to 1.5 eV": 0.76}, "shares_at_the_fermi_level_percent": {"W 5d": 42, "Ir 5d": 29, "Rh 4d": 20, "the rest": 9}, "states_at_the_fermi_level_per_eV_per_atom_of_its_element": {"W 5d": 0.62, "Rh 4d": 0.43, "Ir 5d": 0.43}}, "ground_state": {"method": "r²SCAN", "program": "our DFT code", "energy_above_hull_meV_per_atom": 58, "magnetic_order": "none"}, "notes_on_the_results": {"notes": ["Within 1.5 eV of the Fermi level the density of states, per eV and atom and averaged over about 0.1 eV, is highest (1.10) at −0.85 eV. Within 1.5 eV of the Fermi level it is lowest (0.53) at −0.15 eV."]}, "run_times": {"this_property": ["Our DFT code, r²SCAN single point with density of states (8 atoms, 10×10×10 k-mesh, 18×18×18 k-mesh for the density of states): 40 s on 16 vCPUs (AMD EPYC)."]}}